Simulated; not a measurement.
{"material": "amorphous SiO₂/largely crystalline HfO₂ with an oxide layer of Pr", "family": "dipole layers between amorphous silica and largely crystalline hafnia", "design": {"dopant": "Pr", "codopant": null, "share": 50}, "added_cations_1e14_per_cm2": {"Pr": 7.26}, "method": "Learned potentials made this structure. NEP89 quenched the two films, and PET-MAD relaxed them, and then, with every mass set to 25 u, melted the middle of the stack at 5000 K, held it at 3200 K for 4.5 ps, cooled it to 1400 K in 9 ps and then to 100 K, and relaxed it. r²SCAN in our DFT code at 500 eV (PAW, Γ point, dipole correction) then relaxed it for up to 12 steps, towards 0.12 eV/Å. Atoms tagged 0 stayed where the potentials put them, and those tagged 2 moved as one body. The undoped stacks' and crystalline oxides' values were calculated beforehand in our DFT code, with the same PAW files. A threshold shift is the vacuum step of a blank, which is the same stack with a layer of HfO₂, less this stack's. The learned potential is poor for open 4f shells, so it melted La in place of Pr, and only the DFT relaxation tells the two apart. There Pr is trivalent, with its 4f electrons held in the core, so their levels are left out of the gap.", "check_against_measurements": "This method missed its check: for six elements, differences between mean shifts were 0.32 V off, where 0.25 was allowed and predicting no change gives 0.44. That supports a large change's direction, and not its size. The other quantities are unchecked. No measured shift was compared for Pr.", "limits": "There is no silicon channel, gate metal or fixed charge, and the layer was put at the interface by hand. The potentials have no explicit long-range electrostatics. PET-MAD's energies favour large dipoles more than r²SCAN's do, so it probably exaggerates differences between layers. The slab's free faces can set its gap. The melt's height is fixed by an assumed volume for each oxide, which the added thickness mostly repeats.", "note": "This is one small glass. Its step scatters from glass to glass by 0.6 to 1.2 V, depending on the layer, so only the mean of many is a prediction. A state's shares are as our DFT code divides it among the atoms, and another division would give other shares.", "caution": "Some of these results are doubtful; see the notes after them.", "zero_of_the_shifts": "The blank only adds HfO₂ to HfO₂, which should shift nothing, yet its vacuum step lies 0.26 ± 0.05 V from that of the stack with no layer, for an unknown cause. So the zero of these shifts is unsure by about that much, and those from the blank were mostly more negative than the measured ones.", "threshold_shift_of_all_cells_V": {"mean": -0.682, "standard_error": 0.071, "cells": 128, "mean_from_the_stack_with_no_layer": -0.417}, "r2SCAN": {"vacuum_step_hafnia_less_silica_eV": -0.529, "slab_gap_eV": 4.098, "highest_filled_state_shares": {"Si": 0.0, "O": 0.95, "Hf": 0.05, "Pr": 0.0}, "lowest_empty_state_shares": {"Si": 0.06, "O": 0.6, "Hf": 0.14, "Pr": 0.2}, "threshold_shift_V": -0.867, "largest_force_left_eV_per_angstrom": 0.103, "dopants": {"Pr": {"effective_coordination_number": 5.33, "oxygen_bond_angstrom": 2.389, "share_of_its_oxygens_on_Si": 0.55, "share_of_its_oxygens_on_Hf": 0.55}}, "Si_O_Si_bridges": 40, "oxygens_on_one_Si": 17, "O_O_bonds": 0}, "structure_from_the_learned_potentials": {"cell_angstrom": [10.5, 10.5, 29.0], "elements": "Si O O Si O O O O O O O O O O Si O O O O Si O Si O Si O O O Si O O Si O Si Si O O O O O Si O O Si Si Si Si Si O O O O O O Si Si O O O Si Si Si Si O O O O O O Si Si O O O O Hf O O Hf Hf O O Hf O O O O O Hf Hf O O Hf Hf O O Hf O O O O O Hf O O O Hf Hf Hf O O Hf O O O Hf O O O O O O O O Hf O Hf Hf Hf Hf O O O O O O O O Hf Hf Hf Hf O O O O Pr Pr O Pr O O Pr O Pr O Pr Pr O O O O O O Pr", "tags": "10011111001101001000000010101101100110010001010000011001001111001111100122122122222111111222112121112121222112121222112211221121211122121222111111111111111111111111", "positions_angstrom": [[4.801, 5.155, 9.581], [6.033, 1.217, 6.132], [3.886, 8.082, 8.448], [6.858, 5.285, 14.068], [1.077, 4.421, 17.875], [1.807, 5.655, 11.275], [10.462, 0.82, 9.365], [0.996, 3.298, 10.601], [4.447, 2.524, 7.859], [1.002, 2.716, 5.095], [3.341, 3.654, 12.014], [9.29, 5.299, 16.038], [8.086, 0.843, 7.818], [1.464, 7.754, 9.606], [3.244, 1.565, 8.388], [6.092, 9.52, 7.664], [3.308, 4.444, 9.498], [9.304, 9.105, 7.867], [6.905, 5.936, 5.861], [1.547, 9.244, 5.699], [5.449, 5.414, 8.111], [9.769, 4.477, 8.328], [0.288, 3.91, 7.228], [2.596, 6.413, 5.822], [0.992, 1.09, 11.879], [10.462, 9.365, 5.42], [8.355, 10.09, 10.266], [6.982, 0.121, 6.834], [8.082, 5.41, 13.014], [5.628, 4.043, 10.613], [2.14, 1.703, 5.71], [2.58, 1.606, 9.847], [3.465, 9.691, 14.026], [4.805, 9.402, 8.635], [7.857, 9.764, 5.766], [8.962, 3.4, 9.157], [3.07, 8.833, 12.673], [8.753, 5.523, 7.638], [1.642, 5.239, 5.224], [4.974, 3.805, 12.142], [5.622, 3.816, 5.959], [9.032, 7.354, 5.803], [8.516, 5.862, 6.074], [8.098, 0.232, 11.802], [4.952, 2.414, 6.308], [8.837, 3.794, 15.575], [9.152, 8.893, 6.232], [4.192, 6.049, 5.802], [2.104, 0.169, 5.158], [2.278, 7.878, 5.117], [9.487, 4.816, 5.213], [5.69, 2.481, 12.67], [10.305, 7.146, 11.589], [5.515, 5.344, 6.475], [2.284, 7.912, 8.199], [5.26, 9.514, 10.146], [2.138, 6.531, 7.377], [2.01, 1.713, 7.346], [9.08, 10.486, 8.84], [0.701, 6.539, 10.422], [2.35, 4.215, 10.792], [1.018, 1.632, 10.378], [3.814, 0.082, 8.226], [1.738, 9.137, 7.302], [10.487, 5.504, 9.42], [3.189, 3.112, 15.826], [4.809, 6.422, 10.518], [8.409, 1.802, 11.7], [5.729, 1.032, 13.451], [0.465, 4.179, 5.638], [3.65, 2.209, 5.36], [3.517, 9.884, 19.982], [7.31, 9.972, 23.838], [2.062, 2.961, 23.856], [10.417, 10.072, 18.51], [2.062, 9.965, 23.844], [4.506, 6.458, 23.905], [2.406, 8.161, 19.786], [5.934, 2.961, 22.364], [9.75, 2.965, 23.902], [7.31, 2.968, 23.832], [0.689, 9.966, 22.372], [9.751, 6.468, 23.896], [1.349, 8.623, 18.048], [3.405, 6.333, 20.005], [0.954, 9.929, 20.254], [9.174, 1.191, 19.106], [2.471, 5.039, 16.302], [7.238, 4.694, 19.752], [2.062, 6.468, 23.854], [4.506, 2.956, 23.9], [0.692, 2.967, 22.381], [2.25, 4.572, 19.782], [1.749, 4.711, 14.444], [10.075, 4.716, 22.086], [5.047, 9.922, 18.51], [2.098, 8.213, 21.892], [3.31, 8.85, 15.547], [0.744, 3.105, 20.237], [1.145, 1.381, 18.262], [7.346, 8.215, 21.887], [5.157, 7.846, 15.709], [10.073, 8.217, 22.08], [1.26, 6.731, 16.292], [2.101, 4.718, 21.899], [8.604, 8.216, 23.469], [3.354, 1.208, 23.477], [7.335, 1.149, 19.794], [0.897, 6.522, 20.071], [7.348, 4.723, 21.883], [2.54, 1.202, 19.748], [4.505, 9.958, 23.902], [4.219, 6.165, 16.346], [9.751, 9.966, 23.895], [8.601, 1.216, 23.466], [7.345, 1.216, 21.88], [5.128, 8.991, 14.079], [6.155, 6.337, 20.102], [10.074, 1.219, 22.082], [4.818, 1.209, 22.081], [6.175, 9.036, 16.9], [1.888, 10.354, 14.394], [4.824, 4.712, 22.089], [3.354, 8.208, 23.478], [4.15, 8.086, 18.272], [4.778, 6.163, 18.537], [8.602, 4.716, 23.469], [1.266, 8.85, 15.866], [5.936, 9.962, 22.37], [8.951, 2.688, 16.779], [6.541, 6.686, 14.798], [6.202, 10.063, 20.157], [2.098, 1.22, 21.892], [4.822, 8.21, 22.087], [6.424, 2.899, 20.144], [7.311, 6.467, 23.848], [7.226, 4.025, 15.085], [0.692, 6.466, 22.377], [5.94, 6.462, 22.375], [3.357, 4.709, 23.482], [10.278, 2.922, 18.431], [6.24, 4.758, 18.025], [6.516, 0.073, 12.349], [3.36, 2.943, 20.086], [6.445, 1.144, 14.886], [10.394, 5.943, 13.947], [10.043, 6.576, 18.039], [9.839, 3.332, 14.369], [1.671, 2.365, 14.125], [10.386, 10.234, 16.43], [6.59, 0.949, 17.924], [5.248, 8.187, 11.845], [9.06, 4.532, 19.065], [8.172, 3.826, 11.154], [8.995, 8.756, 18.222], [0.62, 9.306, 12.372], [7.97, 10.498, 16.191], [0.199, 8.173, 14.362], [4.122, 0.711, 13.648], [3.561, 4.597, 18.141], [3.946, 1.03, 18.118], [5.468, 4.963, 13.173], [8.971, 9.962, 12.89], [5.088, 2.81, 17.047]]}, "structure_after_r2SCAN": {"cell_angstrom": [10.5, 10.5, 29.0], "elements": "Si O O Si O O O O O O O O O O Si O O O O Si O Si O Si O O O Si O O Si O Si Si O O O O O Si O O Si Si Si Si Si O O O O O O Si Si O O O Si Si Si Si O O O O O O Si Si O O O O Hf O O Hf Hf O O Hf O O O O O Hf Hf O O Hf Hf O O Hf O O O O O Hf O O O Hf Hf Hf O O Hf O O O Hf O O O O O O O O Hf O Hf Hf Hf Hf O O O O O O O O Hf Hf Hf Hf O O O O Pr Pr O Pr O O Pr O Pr O Pr Pr O O O O O O Pr", "tags": "10011111001101001000000010101101100110010001010000011001001111001111100122122122222111111222112121112121222112121222112211221121211122121222111111111111111111111111", "positions_angstrom": [[4.692, 5.028, 9.497], [6.033, 1.217, 6.132], [3.886, 8.082, 8.448], [6.985, 4.99, 13.867], [1.25, 3.911, 17.536], [1.728, 5.584, 11.282], [10.451, 0.812, 9.278], [0.925, 3.214, 10.599], [4.447, 2.524, 7.859], [1.002, 2.716, 5.095], [3.284, 3.543, 11.878], [9.416, 4.876, 15.77], [8.086, 0.843, 7.818], [1.486, 7.746, 9.618], [3.244, 1.565, 8.388], [6.092, 9.52, 7.664], [3.158, 4.417, 9.386], [9.304, 9.105, 7.867], [6.905, 5.936, 5.861], [1.547, 9.244, 5.699], [5.449, 5.414, 8.111], [9.769, 4.477, 8.328], [0.288, 3.91, 7.228], [2.596, 6.413, 5.822], [0.98, 0.897, 11.762], [10.462, 9.365, 5.42], [8.468, 9.978, 10.303], [6.982, 0.121, 6.834], [8.213, 5.146, 12.811], [5.494, 3.818, 10.39], [2.14, 1.703, 5.71], [2.572, 1.601, 9.835], [3.408, 9.374, 13.874], [4.805, 9.402, 8.635], [7.857, 9.764, 5.766], [8.972, 3.392, 9.138], [2.962, 8.571, 12.496], [8.753, 5.523, 7.638], [1.642, 5.239, 5.224], [4.905, 3.58, 11.946], [5.622, 3.816, 5.959], [9.032, 7.354, 5.803], [8.516, 5.862, 6.074], [8.09, 0.12, 11.822], [4.952, 2.414, 6.308], [8.966, 3.393, 15.275], [9.152, 8.893, 6.232], [4.192, 6.049, 5.802], [2.104, 0.169, 5.158], [2.278, 7.878, 5.117], [9.487, 4.816, 5.213], [5.515, 2.166, 12.332], [10.201, 7.084, 11.458], [5.515, 5.344, 6.475], [2.284, 7.912, 8.199], [5.29, 9.554, 10.12], [2.138, 6.531, 7.377], [2.01, 1.713, 7.346], [9.08, 10.464, 8.836], [0.69, 6.503, 10.37], [2.26, 4.159, 10.728], [0.992, 1.568, 10.321], [3.814, 0.082, 8.226], [1.738, 9.137, 7.302], [10.601, 5.482, 9.305], [3.294, 2.709, 15.457], [4.722, 6.2, 10.537], [8.337, 1.679, 11.684], [5.586, 0.819, 13.255], [0.465, 4.179, 5.638], [3.65, 2.209, 5.36], [3.718, 9.268, 19.465], [7.496, 9.443, 23.492], [2.248, 2.432, 23.51], [10.41, 9.471, 18.328], [2.248, 9.437, 23.498], [4.692, 5.929, 23.559], [2.49, 7.661, 19.501], [6.121, 2.432, 22.018], [9.936, 2.436, 23.556], [7.496, 2.44, 23.486], [0.876, 9.438, 22.026], [9.937, 5.94, 23.55], [1.448, 8.098, 17.773], [3.565, 5.924, 19.509], [1.169, 9.434, 19.942], [9.348, 0.706, 18.844], [2.618, 4.606, 15.95], [7.4, 4.179, 19.412], [2.248, 5.94, 23.508], [4.692, 2.427, 23.554], [0.878, 2.439, 22.035], [2.441, 4.052, 19.418], [1.859, 4.365, 14.112], [10.261, 4.187, 21.74], [5.332, 9.501, 18.062], [2.284, 7.685, 21.546], [3.317, 8.498, 15.356], [0.911, 2.601, 19.883], [1.292, 0.825, 17.914], [7.532, 7.687, 21.541], [5.234, 7.525, 15.491], [10.259, 7.688, 21.734], [1.331, 6.291, 15.948], [2.287, 4.19, 21.553], [8.79, 7.688, 23.123], [3.54, 0.68, 23.131], [7.488, 0.689, 19.451], [1.07, 5.951, 19.785], [7.534, 4.195, 21.537], [2.715, 0.634, 19.34], [4.691, 9.43, 23.556], [4.329, 5.703, 15.932], [9.937, 9.438, 23.549], [8.787, 0.687, 23.12], [7.531, 0.688, 21.534], [5.072, 8.717, 13.873], [6.282, 5.786, 19.767], [10.26, 0.691, 21.736], [5.004, 0.681, 21.735], [6.467, 8.868, 16.327], [1.834, 10.026, 14.273], [5.01, 4.184, 21.744], [3.54, 7.679, 23.132], [4.748, 7.584, 17.609], [4.998, 5.648, 18.12], [8.788, 4.187, 23.123], [1.282, 8.4, 15.669], [6.122, 9.433, 22.024], [9.075, 2.199, 16.404], [6.645, 6.378, 14.584], [6.375, 9.591, 19.777], [2.284, 0.692, 21.546], [5.008, 7.681, 21.741], [6.568, 2.414, 19.835], [7.498, 5.939, 23.502], [7.357, 3.674, 14.798], [0.878, 5.938, 22.032], [6.127, 5.934, 22.029], [3.543, 4.181, 23.136], [10.465, 2.385, 18.106], [6.431, 4.236, 17.664], [6.518, -0.167, 12.305], [3.503, 2.397, 19.695], [6.239, 1.076, 14.693], [10.513, 5.614, 13.724], [10.221, 6.013, 17.792], [9.956, 2.962, 14.061], [1.732, 2.041, 13.844], [10.234, 9.596, 16.294], [6.776, 0.592, 17.59], [5.132, 8.061, 11.684], [9.22, 3.985, 18.731], [7.9, 3.654, 11.026], [9.205, 8.005, 18.441], [0.563, 9.122, 12.294], [8.101, 10.345, 15.54], [0.187, 7.842, 14.144], [4.009, 0.405, 13.424], [3.746, 4.097, 17.772], [4.112, 0.536, 17.731], [5.631, 4.635, 12.931], [8.934, 9.968, 13.038], [5.218, 2.345, 16.689]]}, "notes_on_the_results": {"known_limit": "Where our DFT code holds a lanthanide's 4f shell in the core, it uses pslibrary's PAW files with an added f projector. That projector was set by agreement with VASP, so a repeat in VASP isn't wholly independent. "}, "run_times": ["melt and quench of 2 cells with the learned potential PET-MAD, 64 runs (164 atoms): 1,977 to 4,476 s each on 4 vCPUs (AMD EPYC, Intel Xeon).", "r²SCAN relaxation in our DFT code, 128 runs (164 atoms): 141 to 1,120 s each on 16 vCPUs (AMD EPYC, Intel Xeon).", "HSE06 single point in our DFT code, 4 runs (164 atoms): 504 to 854 s each on 16 vCPUs (AMD EPYC, Intel Xeon)."]}